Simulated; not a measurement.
{"formula": "SrGeO3", "space_group": "C2/c", "property": "dielectric response", "method": {"name": "r²SCAN perturbation theory, at 0 K", "program": "dft", "known_error": "In our tests against measurements, in r²SCAN, electronic permittivities of main-group and closed-shell compounds were typically 4% too high (65 crystals), and static ones under 20 were 4% off (85, mostly measured at room temperature)."}, "notes": ["The indices and the reflectance, at normal incidence, hold well below the gap and above the vibrations, and the polarisability is by Clausius and Mossotti's relation. A single permittivity is a mean over directions, and the single index and the reflectance follow from the mean electronic permittivity. The principal indices are listed lowest first, and the birefringence is their spread.", "Tensors have x along a and y in the plane of a and b, and a Born tensor is that of the atom at its site's listed position, with a row for each direction of the field. An element's sites are numbered in the structure's order.", "The listed frequencies are harmonic, at Γ and transverse, with each degenerate set given once. Stability away from Γ wasn't calculated.", "The remaining notes are on the crystal's structure and ground state.", "A crystal with this formula and space group has been made, but this one began from another, predicted structure, and needn't have the same arrangement of atoms.", "The gap in r²SCAN is typically 20 to 30% too narrow, by our tests."], "caution": "The crystal's structure or ground state is in some doubt; see the notes after the results.", "structure": {"cell": {"a": 10.736, "b": 10.325, "c": 5.53, "beta": 100.53}, "sites": [["Sr", "4e", 0, 0.1006, 0.25], ["Sr", "4e", 0, 0.6793, 0.25], ["Ge", "8f", 0.2153, 0.4084, 0.2611], ["O", "8f", 0.122, 0.1009, 0.6764], ["O", "8f", 0.1314, 0.2732, 0.1574], ["O", "8f", 0.1552, 0.4699, 0.5265]], "relaxed_in": "r²SCAN", "starting_structure": "a calculated one from the Alexandria database"}, "values": {"static_permittivity": 9.73, "electronic_permittivity": 3.08, "ionic_permittivity": 6.65, "refractive_index": 1.75, "principal_refractive_indices": [1.734, 1.749, 1.78], "birefringence": 0.046, "reflectance_below_the_gap": 0.075, "electronic_polarisability_Å3_per_formula_unit": 7.36, "static_permittivity_tensor": [[10.5, 0, -1.14], [0, 9.29, 0], [-1.14, 0, 9.43]], "electronic_permittivity_tensor": [[3.05, 0, 0.07], [0, 3.06, 0], [0.07, 0, 3.12]], "born_charges_e": [{"site": "Sr1", "mean": 2.58, "tensor": [[2.55, 0, 0.16], [0, 2.81, 0], [0.16, 0, 2.38]]}, {"site": "Sr2", "mean": 2.51, "tensor": [[2.53, 0, 0.21], [0, 2.37, 0], [0.18, 0, 2.62]]}, {"site": "Ge", "mean": 3.18, "tensor": [[3.03, 0.2, 0.03], [-0.23, 3.04, 0.17], [0.05, -0.07, 3.47]]}, {"site": "O1", "mean": -1.89, "tensor": [[-2.28, -0.03, -0.3], [0.1, -1.7, 0.05], [-0.27, 0.02, -1.68]]}, {"site": "O2", "mean": -1.87, "tensor": [[-1.74, -0.53, -0.23], [-0.52, -2.12, -0.16], [-0.24, -0.03, -1.74]]}, {"site": "O3", "mean": -1.97, "tensor": [[-1.54, 0.1, 0.31], [0.05, -1.81, -0.68], [0.29, -0.78, -2.55]]}], "infrared_active_frequencies_cm-1": [69, 109, 115, 128, 133, 155, 180, 202, 214, 229, 251, 252, 263, 297, 328, 334, 355, 374, 381, 458, 462, 662, 745, 781, 803, 847, 856], "permittivity_that_each_adds": [0.52, 0.48, 0.96, 0.71, 0.18, 0.19, 0.54, 0.01, 0.02, 0.04, 0.0, 0.4, 0.03, 0.72, 0.43, 0.62, 0.01, 0.03, 0.01, 0.04, 0.16, 0.19, 0.11, 0.17, 0.0, 0.03, 0.04], "other_optical_frequencies_cm-1": [37, 78, 81, 83, 105, 124, 125, 150, 154, 192, 210, 221, 238, 242, 252, 260, 300, 330, 364, 373, 376, 392, 469, 493, 662, 735, 783, 814, 835, 846], "highest_polar_longitudinal_frequency_cm-1": 888}, "measured": ["Measured on SrGeO3 (perovskite, Pm-3m): static permittivity 100 (approximate, powder compact, capacitance at 100 kHz, decompressed high-pressure phase, far-IR reflectivity and capacitance).", "Measured on SrGeO3 (perovskite, Pm-3m): static permittivity 100 (approximate, powdered compact, capacitance at 100 kHz, decompressed high-pressure phase, far-IR reflectivity and capacitance)."], "ground_state": {"method": "r²SCAN", "program": "dft", "energy_above_hull_meV_per_atom": 49, "magnetic_order": "none"}, "notes_on_the_results": {"notes": ["Of the 6.65 that the ions add to the mean permittivity, 0.96 comes from the vibration at 115 cm⁻¹ (kinetic energy 75% Sr, 14% Ge and 11% O), 0.72 from that at 297 cm⁻¹ (86% O) and 0.71 from that at 128 cm⁻¹ (54% O, 32% Sr and 14% Ge). The lowest vibration that adds 0.1 or more is at 69 cm⁻¹ (72% Sr and 21% O), and adds 0.52. The polar vibrations' mean frequency, weighted by what each adds and taken over inverse squares, is 142 cm⁻¹.", "The lowest optical vibration's kinetic energy is 42% Sr, 40% Ge and 18% O, and the highest one's 85% O and 15% Ge.", "The structure's symmetry forbids piezoelectricity.", "The remaining notes are on the crystal's structure and ground state.", "The crystal lies 49 meV per atom above another structure of this formula, a measured one (COD 1530475) in space group P-1."]}, "run_times": {"this_property": ["r²SCAN DFPT Γ-point phonons, permittivity and Born charges with their ground state (20 atoms, 30 k-points, further k-points of its own for the field's response): 69 s on 16 vCPUs (Intel Xeon)."]}}